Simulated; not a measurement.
{"formula": "YMgZr2Ir4", "space_group": "R-3m", "property": "relaxed structure and formation energy", "method": {"name": "r²SCAN", "program": "our DFT code", "known_error": "On alloys and other crystals with few anions or none in our tests, it missed measured formation enthalpies by 0.05 eV per atom and volumes by 1.5% on average. Its competing phases and elements may have used any of our builds. Put on one zero, their energies agreed within 0.13 meV per atom in nine of ten, but about one magnetic run in fifty ended in another state."}, "notes": ["A learned potential took the relaxation's first steps, and DFT finished it. No distortion of lower symmetry was looked for, except any that an order of spins or orbitals brings, so the crystal may be unstable against one.", "The values with spin–orbit coupling rest on a further run, with no atom moved and the spins started along c. All the others leave it out. In our tests on six compounds, our DFT code and VASP differed by 0.01 eV per atom on average in the coupling's effect on the formation energy.", "The hull is built from a list of measured and predicted phases of these elements, in the same method. Most of those were relaxed by a learned potential and then loosely by DFT, which in a few left the potential's cell as it was.", "In our tests the cohesive energies of 22 transition metals missed by 0.4 eV per atom on average, and a compound carries its elements' errors in proportion.", "The states at the Fermi level are averaged over about 0.1 eV.", "A label such as Ir1 counts that element's sites, in the structure's order.", "Our list of phases has no other structure of this formula, so none was compared.", "The magnetic orders were compared without spin–orbit coupling, which is strong on Ir, and can change which is lowest."], "caution": "Some of these results are doubtful; see the notes after them.", "values": {"formation_energy_eV_per_atom": -0.808, "energy_above_hull_meV_per_atom": 79, "cohesive_energy_eV_per_atom": 6.52, "band_gap_eV": 0.0, "states_at_fermi_level_per_eV_per_atom": 0.39, "unenhanced_sommerfeld_coefficient_mJ_per_K2_per_mol_of_atoms": 0.92, "density_g_per_cm3": 12.5, "volume_Å3_per_atom": 17.67, "magnetic_order": "ferromagnetic", "kind_of_order_is_decided_in_this_method": true, "net_moment_μB_per_formula_unit": 0.93, "formation_energy_with_spin_orbit_eV_per_atom": -0.788, "band_gap_with_spin_orbit_eV": 0.0, "states_at_fermi_level_with_spin_orbit_per_eV_per_atom": 0.51, "dimensions_of_bonding": 3, "is_polar": false, "nearest_neighbours_Å": {"Zr–Ir": 2.73, "Mg–Ir": 2.8, "Y–Ir": 2.86}, "neighbours": {"Y": "8 Ir (6 at 2.86 and 2 at 2.88 Å) and 6 Zr at 3.35 Å", "Mg": "8 Ir (2 at 2.80 and 6 at 2.83 Å) and 6 Zr at 3.21 Å", "Zr": "8 Ir at 2.73 to 3.05 Å, 3 Mg at 3.21 Å and 3 Y at 3.35 Å", "Ir1": "4 Zr (1 at 2.73 and 3 at 2.80 Å), 3 Mg at 2.83 Å, 1 Y at 2.88 Å and 6 Ir (3 at 3.25 and 3 at 3.26 Å)", "Ir2": "1 Mg at 2.80 Å, 4 Zr (3 at 2.85 and 1 at 3.05 Å), 3 Y at 2.86 Å and 6 Ir (3 at 3.25 and 3 at 3.36 Å)"}, "lowest_mixture_of_other_formulas": [{"formula": "MgZrIr2", "space_group": "Fm-3m", "share_of_atoms": 0.5, "formation_energy_eV_per_atom": -0.839, "structure_is_from": "the Materials Project"}, {"formula": "Y2ZrIr3", "space_group": "P6_3/mmc", "share_of_atoms": 0.375, "formation_energy_eV_per_atom": -0.922, "structure_is_by_analogy": true}, {"formula": "ZrIr", "space_group": "Cmcm", "share_of_atoms": 0.125, "formation_energy_eV_per_atom": -0.972, "structure_is_from": "the Materials Project"}], "energy_above_that_mixture_meV_per_atom": 79}, "structure": {"cell": {"a": 4.623, "c": 22.914}, "sites": [["Y", "3a", 0, 0, 0], ["Mg", "3b", 0, 0, 0.5], ["Zr", "6c", 0, 0, 0.2449], ["Ir", "6c", 0, 0, 0.1258], ["Ir", "6c", 0, 0, 0.3779]], "relaxed_in": "r²SCAN", "before_relaxation": {"source": "a calculated one from the Alexandria database", "space_group": "R-3m", "cell": {"a": 4.656, "c": 23.043}, "sites": [["Y", "3a", 0, 0, 0], ["Mg", "3b", 0, 0, 0.5], ["Zr", "6c", 0, 0, 0.2449], ["Ir", "6c", 0, 0, 0.1256], ["Ir", "6c", 0, 0, 0.3778]]}}, "notes_on_the_results": {"notes": ["The formation energy is relative to hcp Y (ferromagnetic in r²SCAN, unlike the real metal; the moments lower that metal by about 40 meV per Y atom), hcp Mg, ω-Zr (lower in r²SCAN than its usual form) and fcc Ir.", "DFT often gives a metal weak moments that the real one lacks, so this one's may not be real."]}, "run_times": {"relaxation_and_ground_state": ["The learned potential PET-MAD, first guess at the structure, which DFT may not use (8 atoms): 10 s on 4 vCPUs (Intel Xeon).", "Our DFT code, r²SCAN single point, 13 runs: from 4 s (8 atoms, 256 k-points, light settings) to 47 s (16 atoms, 128 k-points, spin-polarised, light settings) on 4 vCPUs, summing to 3.8 min.", "Our DFT code, r²SCAN single point, 9 runs (spin-polarised): from 9 s (8 atoms, 784 k-points) to 50 s (16 atoms, 128 k-points, light settings) on 16 vCPUs, summing to 3.7 min.", "Our DFT code, r²SCAN relaxation, 2 runs (8 atoms, 256 k-points, spin-polarised, 6 steps): 11 to 21 s each on 16 vCPUs (AMD EPYC).", "Our DFT code, r²SCAN single point with band energies (8 atoms, 784 k-points, bands at 154 k-points, spin-polarised): 28 s on 16 vCPUs (Intel Xeon).", "Our DFT code, r²SCAN single point with density of states (8 atoms, 196 k-points, 1,568-point k-mesh for the density of states, spin-polarised): 8 s on 16 vCPUs (AMD EPYC).", "Our DFT code, r²SCAN+SOC single point with density of states (8 atoms, 196 k-points, 1,568-point k-mesh for the density of states): 48 s on 16 vCPUs (Intel Xeon).", "Together these used 1.8 vCPU-hours."]}}